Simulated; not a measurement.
{"formula": "CoNi5As", "space_group": "P4/mmm", "property": "plasma frequency and Fermi velocity", "method": {"name": "r²SCAN", "program": "The DFT code and BoltzTraP2 26.3.1", "known_error": "In our tests on 28 metals, its plasma frequencies missed the measured ones by 13% in the median and were mostly too high, most of all in the magnets Fe and FeSn, at 1.7 and 2.6 times the measured."}, "notes": ["BoltzTraP2 interpolated the bands from 300 irreducible k-points. The sums over the Fermi surface are at 300 K, without spin–orbit coupling. The plasma frequency is Drude's, unscreened. All electrons are taken to have one mean free path λ, which isn't calculated. Correlations that make electrons heavier are left out.", "These are the figures of the magnetic order that is given, and can change much with that order.", "The remaining notes are on the crystal's structure and ground state.", "r²SCAN puts the magnetic metals Cr, Fe and Co too low in energy beside many of their compounds, so one that has been made can seem unstable, most of all where that element is among its competing phases.", "r²SCAN can give a metal moments that are too large, or that the real one lacks, and can choose the wrong order."], "values": {"plasma_frequency_eV": 2.76, "rms_fermi_velocity_1e5_m_per_s": 2.48, "resistivity_times_mean_free_path_1e-16_ohm_m2": 17.8, "lowest_plasma_frequency_eV": 2.12, "highest_plasma_frequency_eV": 3.03, "resistivity_times_mean_free_path_along_best_axis_1e-16_ohm_m2": 14.5, "resistivity_times_mean_free_path_along_worst_axis_1e-16_ohm_m2": 32.6}, "structure": {"cell": {"a": 3.552, "c": 6.506}, "sites": [["Co", "1a", 0, 0, 0], ["Ni", "1c", 0.5, 0.5, 0], ["Ni", "4i", 0, 0.5, 0.2656], ["As", "1d", 0.5, 0.5, 0.5]], "relaxed_in": "r²SCAN", "starting_structure": "a calculated one from the Alexandria database"}, "ground_state": {"method": "r²SCAN", "program": "dft", "energy_above_hull_meV_per_atom": 65, "magnetic_order": "antiferromagnetic"}, "notes_on_the_results": {"notes": ["The plasma frequency is 3.03 eV in the ab plane and 2.12 along c, with a root mean square of 2.76. On their own k-mesh, these sums have 0.56 states per eV and atom at the Fermi level.", "The resistivity times λ is 14.5 × 10⁻¹⁶ Ω m² in the ab plane and 32.6 along c, with a harmonic mean of 17.8."]}, "run_times": {"this_property": ["r²SCAN single point with band energies, 5 runs (14 atoms, 588 k-points, spin-polarised): from 17 s (bands at 60 k-points) to 66 s (bands at 320 k-points) on 16 vCPUs (AMD EPYC), summing to 3.7 min.", "BoltzTraP2, band interpolation and Boltzmann transport, 3 runs (14 atoms, 16 bands): from 6 s (300 irreducible k-points) to 7 s (140 irreducible k-points) on 4 vCPUs (AMD EPYC), summing to 20 s.", "Together these used 61 vCPU-minutes."]}}